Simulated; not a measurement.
{"formula": "W0.119Mo0.881S2", "space_group": "P6_3/mmc", "property": "random alloy", "of": {"alloy": "W1-xMoxS2", "x": 0.881}, "method": {"name": "r²SCAN+rVV10 on a special quasirandom cell of 126 atoms, at 0 K and without the entropy of mixing; the gap is HSE06's without spin–orbit coupling, self-consistent on one k-point, plus what a dense mesh adds in the end members, and with degenerate band edges averaged", "program": "The DFT code, and icet 4.0 for the arrangement", "known_error": "In our tests on 150 semiconductors to which it gave 1 to 4 eV, HSE06 missed the measured gap by 0.3 eV on average, and was up to about 1 eV too narrow in ionic ones; in 15 alloys, mostly of tetrahedral semiconductors, its bowing was 0.2 eV off on average."}, "notes": ["A point with no name holds a band edge of an end member, and in the alloy may lie on a valley's slope.", "In our tests two codes' mixing energies differed by up to 1.3 meV per atom, which here would be 0.04 eV in the interaction parameter.", "The distances are means over each shared site's 6 nearest atoms.", "The formation energy is relative to bcc Mo, bcc W and orthorhombic S₈.", "Our list of phases has no other structure of this formula, so none was compared.", "Coordinates of k are in the reciprocal axes of the conventional cell."], "values": {"band_gap_eV": 1.47, "band_gap_with_spin_orbit_eV": 1.45, "gap_type": "indirect", "valence_top_at": "Γ", "conduction_bottom_at": "K", "least_direct_gap_at_the_points_calculated_eV": 2.15, "gaps_to_the_conduction_edge_at_other_points_eV": {"near k = (0.17, 0.17, 0)": 1.5}, "bowing_at_this_x_eV": 0.25, "bowing_with_spin_orbit_eV": 0.33, "end_members_gaps_in_this_structure_eV": {"WS2": 1.57, "MoS2": 1.47}, "mixing_energy_meV_per_atom": -0.7, "interaction_parameter_eV_per_shared_site": -0.019, "formation_energy_eV_per_atom": -0.983, "density_g_per_cm3": 5.22, "volume_Å3_per_atom": 18.08, "volume_above_vegards_law_percent": 0.0, "mean_nearest_neighbour_distances_Å": {"W–S": 2.4, "Mo–S": 2.4}}, "structure": {"cell": {"a": 3.173, "c": 12.441}, "sites": [[{"W": 0.119, "Mo": 0.881}, "2c", "1/3", "2/3", 0.25], ["S", "4f", "1/3", "2/3", 0.6249]], "relaxed_in": "r²SCAN+rVV10", "starting_structure": "one between the relaxed WS2 and MoS2, both begun in the structure of WS2, which is a measured one from the Crystallography Open Database"}, "ground_state": {"method": "r²SCAN+rVV10", "program": "dft", "energy_above_hull_meV_per_atom": 0}, "notes_on_the_results": {"notes": ["The gap with spin–orbit coupling is HSE06's, less the 0.02 eV that the coupling takes from r²SCAN+rVV10's gap in this cell.", "The bowing is of the gap from Γ to K, which is 1.67 eV in WS2 and 1.47 in MoS2.", "The structure is the supercell's average, in WS2's symmetry, and the atoms lie up to 0.01 Å from its sites. A learned potential took the relaxation's first steps, and DFT finished it."]}, "run_times": {"this_property": ["r²SCAN+rVV10 single point, 5 runs (6 atoms): from 3 s (72 k-points) to 18 s (98 k-points, spin-polarised) on 4 vCPUs, summing to 55 s.", "r²SCAN+rVV10 relaxation, 4 runs (6 atoms): from 9 s (432 k-points, 4 steps) to 48 s (98 k-points, 11 steps) on 4 vCPUs (AMD EPYC), summing to 2.1 min.", "r²SCAN+rVV10 relaxation (126 atoms, 2×2×2 k-mesh, 7 steps): 16 min on 16 vCPUs (AMD EPYC).", "r²SCAN+rVV10 single point with band energies, 8 runs (6 atoms): from 6 s (98 k-points, bands at 8 k-points) to 11 s (98 k-points, bands at 21 k-points) on 4 vCPUs, summing to 63 s.", "r²SCAN+rVV10 single point with band energies (126 atoms, 1 k-point, bands at 5 k-points): 5.5 min on 16 vCPUs (AMD EPYC).", "r²SCAN+rVV10+SOC single point with band energies, 3 runs (6 atoms): from 15 s (72 k-points, bands at 10 k-points) to 31 s (21 k-points, bands at 3 k-points) on 4 vCPUs, summing to 76 s.", "r²SCAN+rVV10+SOC single point with band energies (126 atoms, 1 k-point, bands at 2 k-points): 13 min on 32 vCPUs (AMD EPYC).", "The learned potential PET-MAD, first guess at the structure, which DFT may not use (6 atoms): 11 s on 4 vCPUs (Intel Xeon).", "The learned potential PET-MAD, relaxations of the shaken end members, with the choice of their supercell (126 atoms): 30 s on 4 vCPUs (Intel Xeon).", "HSE06 single point with band energies, 4 runs (6 atoms, bands at 3 k-points): from 18 s to 28 s (both of those: 243 k-points) on 16 vCPUs (AMD EPYC), summing to 93 s.", "icet and the learned potential PET-MAD, search for a special quasirandom structure, and its relaxation to start DFT from (126 atoms): 37 s on 4 vCPUs (Intel Xeon).", "HSE06 single point with unfolded bands (126 atoms, 1 k-point, bands at 3 k-points): 14 min on 32 vCPUs (AMD EPYC).", "Together these used 21 vCPU-hours.", "Of these, the runs added for a random alloy's supercell used 21 vCPU-hours.", "Its runs, timed or not, include those on its pure end members."]}}